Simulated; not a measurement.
{"formula": "RbSr2US5", "space_group": "Immm", "property": "magnetic ground state among collinear orders", "method": {"name": "r²SCAN+rVV10", "program": "dft", "known_error": "On compounds of Ce, Yb and the actinides in our tests, it told rightly whether a magnet has a net moment or is an antiferromagnet in 29 of 41, and gave moments to 30 of 43 that have no magnetic order. Its competing phases and elements may have used any of our builds. Put on one zero, their energies agreed within 0.13 meV per atom in nine of ten, but about one magnetic run in fifty ended in another state."}, "notes": ["The moments are spins alone, and a site's is that within a sphere whose radius is about 0.4 of its atom's shortest bond.", "A label such as S2 counts that element's sites, in the structure's order.", "The values with spin–orbit coupling rest on a further run, with no atom moved and the spins started along c. All the others leave it out. A small change in an actinide's spin doesn't show that the coupling matters little.", "A partly filled 5f shell has several states in r²SCAN, and a calculation can end in one that is up to 0.1 eV per atom above the lowest, with another gap and another ranking of the magnetic orders.", "The moments on uranium are the spins alone, without the orbital moment, which opposes the spin and is usually as large or larger. The real moments on uranium, and their order, may be quite different, or they may vanish.", "r²SCAN puts the filled 5f levels of uranium too high and the empty ones too low, so the real gap may be much wider than r²SCAN's.", "With spin–orbit coupling a gap in r²SCAN+rVV10 is usually too narrow, so it needn't be nearer the real one than the gap without."], "caution": "Some of these results are doubtful; see the notes after them.", "values": {"magnetic_order": "antiferromagnetic", "kind_of_order_is_decided_in_this_method": true, "net_moment_μB_per_formula_unit": 0.0, "site_moments_μB": {"U": [1.15, -1.15], "S2": [0.04, -0.04]}, "with_spin_orbit": {"sizes_of_spin_moments_μB": {"U": 1.05}}, "without_it_on_the_same_k_points": {"sizes_of_spin_moments_μB": {"U": 1.15}}, "list_of_orders": [{"order": "the ground state's order (spins opposed in all of the U–U pairs at 5.09 Å, all at 7.40 Å and half at 8.38 Å)", "energy_meV_per_magnetic_atom": -9.0}, {"order": "spins opposed in all of the U–U pairs at 5.09 Å, half at 7.40 Å and half at 8.38 Å", "energy_meV_per_magnetic_atom": -8.0}, {"order": "spins opposed in all of the U–U pairs at 5.09 Å, none at 7.40 Å and half at 8.38 Å", "energy_meV_per_magnetic_atom": -7.9}, {"order": "spins opposed in half of the U–U pairs at 5.09 Å, none at 7.40 Å and 3/4 at 8.38 Å", "energy_meV_per_magnetic_atom": -5.3}, {"order": "parallel spins", "energy_meV_per_magnetic_atom": 0}]}, "structure": {"cell": {"a": 5.09, "b": 7.396, "c": 14.142}, "sites": [["Rb", "2a", 0, 0, 0], ["Sr", "4j", 0.5, 0, 0.2892], ["U", "2c", 0.5, 0.5, 0], ["S", "2d", 0.5, 0, 0.5], ["S", "8l", 0, 0.2351, 0.3634]], "relaxed_in": "r²SCAN+rVV10", "starting_structure": "a calculated one from the Alexandria database"}, "ground_state": {"method": "r²SCAN+rVV10", "program": "dft", "energy_above_hull_meV_per_atom": 55}, "notes_on_the_results": {"notes": ["By their coarse meshes of k-points, the list's energies can be several meV off.", "Spins are opposed in all of the U–U pairs at 5.09 Å. The spins form alternating (110) layers, 4.2 Å apart. The pairs that S bridges at over 140° are U–S–U at 5.09 Å (180°), all opposed.", "This is the lowest state found from nine collinear starts. The list's distances and energies, per U, are from rougher runs with fewer k-points, on the structure relaxed from parallel spins. With the full k-points, and relaxed only where that promised a gain, this state lies 8.1 meV per U below parallel spins. Relaxing this order promised next to no gain, so its structure is the one to which the parallel start relaxed. The list leaves out further states, from −5.1 up."]}}